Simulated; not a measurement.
{"formula": "Rb3K4AgBr8", "space_group": "C2/m", "property": "orbital make-up of the electronic states", "method": {"name": "r²SCAN+rVV10, with Löwdin's projections of the states", "program": "our DFT code", "known_error": "In our tests on 61 crystals, our DFT code and VASP agreed within 0.05 eV on a centre and 1 point on a share nine times in ten, but another choice of orbitals often changes a share by 10 to 60% of itself, and typically moves a centre by 0.1 eV, or by 0.3 for an early metal's d and 0.7 for a metal's p."}, "notes": ["Our DFT code projects the states on free atoms' orbitals, made orthogonal by Löwdin's method, and our own script averages over energy, so counts and shares are approximate.", "A shell's centre is the mean energy of the middle 80% of its filled states, over all its element's atoms, and its marks are the means around their 10% and 90% points. Its count includes its share of the bonds, so a formally empty shell has one too.", "Energies are from the valence-band top, and states are counted down to −12 eV, or −17 for Rb 4p, K 3p and Br 4p. A shell may have gaps between its marks, so its centre is a mean and needn't be a level. Weight in a distant band can pull a mark far out, and the centre too.", "The shares of the highest filled and the lowest empty state are means over any states that are degenerate with them. Those within 0.3 eV can differ, since a flatter band nearby can outweigh that state.", "These states are calculated without spin–orbit coupling, which would split Br 4p and Rb 4p.", "The remaining notes are on the crystal's structure and ground state.", "r²SCAN+rVV10 puts Cu's and Ag's filled d levels too high, so such a compound's gap is typically 1 to 2 eV too narrow, and can close."], "caution": "Some of these results are doubtful; see the notes after them.", "structure": {"cell": {"a": 16.053, "b": 9.276, "c": 9.232, "beta": 124.9}, "sites": [["Rb", "2a", 0, 0, 0], ["Rb", "4e", 0.25, 0.25, 0], ["K", "2c", 0, 0, 0.5], ["K", "2d", 0, 0.5, 0.5], ["K", "4f", 0.25, 0.25, 0.5], ["Ag", "2b", 0, 0.5, 0], ["Br", "4i", 0.2508, 0, 0.742], ["Br", "4i", 0.2547, 0, 0.2641], ["Br", "8j", 0.0042, 0.2765, 0.2359]], "relaxed_in": "r²SCAN+rVV10", "starting_structure": "a calculated one from the Alexandria database"}, "values": {"filled_shells": {"Rb 4p": {"electrons_per_atom": 6.0, "centre_eV": -9.37, "lower_mark_eV": -9.5, "upper_mark_eV": -9.3}, "K 3p": {"electrons_per_atom": 6.0, "centre_eV": -12.23, "lower_mark_eV": -13.0, "upper_mark_eV": -12.0}, "Ag 4d": {"electrons_per_atom": 10.0, "centre_eV": -1.58, "lower_mark_eV": -2.4, "upper_mark_eV": -0.4}, "Br 4p": {"electrons_per_atom": 5.8, "centre_eV": -1.27, "lower_mark_eV": -2.0, "upper_mark_eV": -0.8}}, "shares_within_0.3_eV_of_the_valence_band_top_percent": {"Br 4p": 59, "Ag 4d": 39, "the rest": 2}, "shares_within_0.3_eV_of_the_conduction_band_bottom_percent": {"Br 4p": 6, "the rest": 94}, "shares_of_the_highest_filled_state_percent": {"Br 4p": 61, "Ag 4d": 38, "the rest": 1}, "shares_of_the_lowest_empty_state_percent": {"Br 4p": 3, "the rest": 97}}, "ground_state": {"method": "r²SCAN+rVV10", "program": "our DFT code", "energy_above_hull_meV_per_atom": 44, "magnetic_order": "none"}, "notes_on_the_results": {"notes": ["The highest energy at which Rb 4p holds most of the states is −9.24 eV, and the next band begins 6.60 eV above that. The highest energy at which K 3p holds most of the states is −11.89 eV, and the next band begins 2.40 eV above that.", "The rest of the states lies in shells that aren't named, such as most elements' outer s, or in no orbital, as between the atoms. At the conduction-band bottom it is so large that the named shells are a poor description. Most metals' empty p shells aren't projected on, so their neighbours' counts and shares take in part of that weight."]}, "run_times": {"this_property": ["Our DFT code, r²SCAN+rVV10 single point with density of states (16 atoms, 4×4×4 k-mesh, 8×8×8 k-mesh for the density of states): 96 s on 16 vCPUs (Intel Xeon)."]}}